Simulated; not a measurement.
{"formula": "DyErO2Te", "space_group": "P2_1/m", "property": "band gap", "method": {"name": "HSE06, without phonons or spin–orbit coupling, but for the values that name the coupling", "program": "our DFT code", "known_error": "In our tests on six semiconductors with 4f electrons in the core, HSE06's gap was narrower than the measured one, mostly an edge of absorption, by 0.35 eV on average and by up to 0.6."}, "notes": ["HSE06's band edges were sought on its k-mesh, at points where the ground state's bands lie at or near their edges, and where its own levels pointed to a narrower gap. So a place that symmetry doesn't fix is usually taken from those bands, and is only rough.", "Real 4f levels can lie within the gap, and absorb light below it.", "Coordinates of k are in the reciprocal axes of the conventional cell.", "The remaining notes are on the crystal's structure and ground state.", "Dy and Er are calculated as trivalent, with their 4f electrons held in the core, so those moments and levels are left out. Their PAW files are pslibrary's, regenerated with an added f projector that was set by agreement with VASP.", "The ground state's values with spin–orbit coupling are our DFT code's without it, plus the changes that VASP finds in r²SCAN, since our DFT code can't add it with our PAW files that hold 4f electrons in the core."], "caution": "The crystal's structure or ground state is in some doubt; see the notes after the results.", "structure": {"cell": {"a": 6.726, "b": 4.032, "c": 7.661, "beta": 106.57}, "sites": [["Dy", "2e", 0.1683, 0.25, 0.4217], ["Er", "2e", 0.1602, 0.25, 0.9115], ["O", "2e", 0.9816, 0.25, 0.6239], ["O", "2e", 0.9918, 0.25, 0.1196], ["Te", "2e", 0.5471, 0.25, 0.258]], "relaxed_in": "r²SCAN", "starting_structure": "a calculated one from the Alexandria database"}, "values": {"band_gap_eV": 2.6, "gap_type": "indirect", "valence_top_at": "near k = (0.22, 0, −0.1)", "conduction_bottom_at": "near k = (0.5, 0.44, −0.5)", "least_direct_gap_eV": 3.18, "least_direct_gap_at": "zone-boundary point k = (0.5, 0, 0)", "band_gap_with_spin_orbit_eV": 2.49, "least_direct_gap_with_spin_orbit_eV": 3.09}, "ground_state": {"method": "r²SCAN", "program": "our DFT code", "energy_above_hull_meV_per_atom": 0, "band_gap_eV": 2.23, "band_gap_with_spin_orbit_eV": 2.12, "magnetic_order_without_4f_moments": "none"}, "notes_on_the_results": {"notes": ["The gap with spin–orbit coupling is HSE06's, less the 0.11 eV that the coupling takes from the gap in VASP's r²SCAN on this structure. That is only an estimate, and may be too wide, since VASP's band edges weren't searched for. The least direct gap with it is estimated in the same way. The coupling can't be added in our DFT code, since our PAW files with 4f electrons in the core are only scalar-relativistic.", "The remaining notes are on the crystal's structure and ground state.", "The ground state's band edges weren't searched for again with spin–orbit coupling, so its gap with that may be too wide."]}, "run_times": {"this_property": ["Our DFT code, HSE06 single point with band energies (10 atoms, 50 k-points, bands at 7 k-points): 3.3 min on 16 vCPUs (Intel Xeon)."]}}